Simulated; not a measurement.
{"formula": "K2PdF6", "space_group": "P-3m1", "property": "elastic stiffness", "method": {"name": "r²SCAN, from the stresses under strains of about 1% with the atoms relaxed, at 0 K", "program": "dft", "known_error": "In our tests of r²SCAN on semiconductors and insulators without moments, the bulk modulus was typically 6% from the measured one (167 crystals), and the shear modulus 4%, mostly too high (57)."}, "notes": ["The constants are the independent ones, in Voigt's notation, with x along a and y in the plane of a and b.", "The first three moduli are a polycrystal's, as Hill's means of Reuss's and Voigt's bounds, and they give the sound speeds and the Debye temperature. The hydrostatic bulk modulus is a single crystal's, in the limit of zero pressure. The minimum conductivity is Cahill's estimate of what vibrations alone would carry in the same solid fully disordered, at high temperature, and isn't the crystal's.", "An elastically stable crystal can still have unstable vibrations.", "The remaining notes are on the crystal's structure and ground state.", "In our tests on compounds of Rh, Ir, Pd, Pt or Au with oxygen or a halogen, the gap in r²SCAN was typically 30 to 50% narrower than HSE06's, which may itself be too wide."], "caution": "The crystal's structure or ground state is in some doubt; see the notes after the results.", "values": {"bulk_modulus_GPa": 32.9, "shear_modulus_GPa": 16.1, "young_modulus_GPa": 41.5, "poisson_ratio": 0.29, "elastically_stable": true, "elastic_constants_GPa": {"C11": 66.1, "C12": 22.4, "C13": 18.9, "C33": 47.9, "C44": 11.9, "C14": -3.7}, "density_g_per_cm3": 3.8, "hydrostatic_bulk_modulus_GPa": 32.5, "bulk_modulus_bounds_GPa": [32.5, 33.4], "shear_modulus_bounds_GPa": [15.1, 17.1], "universal_anisotropy_index": 0.7, "bulk_over_shear_modulus": 2.04, "young_moduli_along_x_y_z_GPa": [53.0, 53.0, 39.8], "linear_compressibilities_along_x_y_z_per_TPa": [8.23, 8.23, 14.4], "longitudinal_sound_speed_km_per_s": 3.78, "transverse_sound_speed_km_per_s": 2.06, "mean_sound_speed_km_per_s": 2.3, "debye_temperature_K": 280, "minimum_lattice_thermal_conductivity_W_per_m_K": 0.74}, "structure": {"cell": {"a": 5.709, "c": 4.616}, "sites": [["K", "2d", "1/3", "2/3", 0.2835], ["Pd", "1a", 0, 0, 0], ["F", "6i", 0.1627, 0.8373, 0.7736]], "relaxed_in": "r²SCAN", "starting_structure": "a calculated one from the Materials Project"}, "ground_state": {"method": "r²SCAN", "program": "dft", "energy_above_hull_meV_per_atom": 0, "magnetic_order": "none"}, "notes_on_the_results": {"notes": ["The remaining notes are on the crystal's structure and ground state.", "Learned potentials relaxed some other structures of this formula and put them higher, and DFT didn't calculate them, so one may still be lower."]}, "run_times": {"this_property": ["r²SCAN relaxation in a fixed cell for the elastic constants, 4 runs (9 atoms, 175 k-points, 3 steps): 5 to 7 s each on 16 vCPUs (AMD EPYC), summing to 25 s.", "r²SCAN relaxation in a fixed cell for the elastic constants (9 atoms, 175 k-points, 1 step): 7 s on 4 vCPUs (AMD EPYC).", "Together these used 7.1 vCPU-minutes."]}}